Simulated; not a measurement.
{"formula": "V4Cr3Ni", "space_group": "Pmmm", "property": "magnetocrystalline anisotropy and orbital moments", "method": {"name": "r²SCAN with spin–orbit coupling, in the projected form, by second variation, summed by tetrahedra", "program": "dft", "known_error": "On 20 ferromagnetic metals in our tests, given their measured structures and orders, it had the measured easy direction for 16 and the anisotropy constant within a factor of two for 10, but another order can reverse its sign. r²SCAN has no unique form for spins that can tilt. On 60 random magnets with small cells, in the DFT code but with smearing, older PAW data and coarser k-meshes, the spin–orbit part in its multicollinear form, which we trust less, differed from the projected form's by a median of 21%, and had the other sign for 6. In the projected form, second variation came within 10% of self-consistent runs for 56 of the 58 of those that had both."}, "notes": ["In the calculated order, spins are opposed in all of the Cr2–V2 pairs at 2.51 Å and in all of the Cr1–V1 pairs at 2.54 Å. An element's sites are numbered as they come in the structure. The real crystal's pattern can be another.", "The anisotropy is for 0 K, and includes the dipolar energy. We haven't tested the orbital moments against measurements.", "The remaining notes are on the crystal's structure and ground state.", "r²SCAN puts the magnetic metals Cr, Fe and Co too low in energy beside many of their compounds, so one that has been made can seem unstable, most of all where that element is among its competing phases.", "r²SCAN can give a metal moments that are too large, or that the real one lacks, and can choose the wrong order."], "structure": {"cell": {"a": 2.966, "b": 4.121, "c": 8.246}, "sites": [["V", "1a", 0, 0, 0], ["V", "1c", 0, 0, 0.5], ["V", "2r", 0, 0.5, 0.2511], ["Cr", "1f", 0.5, 0.5, 0], ["Cr", "2s", 0.5, 0, 0.2545], ["Ni", "1h", 0.5, 0.5, 0.5]], "relaxed_in": "r²SCAN", "starting_structure": "a calculated one from the Alexandria database"}, "values": {"anisotropy_constant_MJ_per_m3": 0.11, "anisotropy_energy_meV_per_magnetic_atom": 0.01, "easy_axis": "a", "hard_axis": "b", "direction_is_clear_of_the_k_point_error": true, "orbital_moments_μB": {"spins along a": {"V1": -0.015, "V2": -0.01, "V3": -0.012, "Cr1": -0.006, "Cr2": -0.006, "Ni": 0.02}, "spins along c": {"V1": -0.016, "V2": -0.004, "V3": -0.016, "Cr1": -0.007, "Cr2": -0.006, "Ni": 0.02}}}, "ground_state": {"method": "r²SCAN", "program": "dft", "energy_above_hull_meV_per_atom": 44, "magnetic_order": "ferrimagnetic"}, "notes_on_the_results": {"notes": ["Spin–orbit coupling is added to the collinear state by second variation. In r²SCAN the spin moments within atomic spheres are V1 1.10, V2 1.26, V3 1.13, Cr1 −1.65, Cr2 −1.68, Ni 0.46 μB. The magnetic atoms are taken to be those of V1, V2, V3, Cr1 and Cr2.", "The easiest direction is a. Spins along c cost 0.0103 meV per magnetic atom more, and along b, the hardest, 0.0155. The barrier between the first two is K = 0.114 MJ/m³, to within about 0.006 from the k-points and how they are summed.", "In meV per magnetic atom, the energy along c less that along a is made of +0.0053 from spin–orbit coupling in second variation with smearing, +0.0001 from removing the smearing and +0.0049 from the dipolar fields between the atoms (without a sample's shape). Half the change in each element's spin–orbit energy is V −0.0007, Cr −0.0006, Ni +0.0064. That splits what two elements cause together equally between them, and would add up to the first part if second order were exact.", "Orbital moments are means over a site's atoms, projected on orthogonalised (Löwdin) atomic orbitals, in second variation, and positive where parallel to the atom's spin.", "The dipolar part is summed over the spin density of the run without spin–orbit coupling. It leaves out each atom's field on itself, taking an atom to be all the points that lie nearest to it. With touching spheres as the atoms, it would be +0.0050 meV per magnetic atom, in place of +0.0049.", "In its projected form, r²SCAN sees the spin density only along the direction that is being tested, so a tilt of the spins away from that direction has no exchange field.", "The finest k-mesh has 3,888 points. The directions' energies are summed on it by tetrahedra, which have no smearing but converge more slowly with the k-mesh. The density, the spin and orbital moments and the elements' shares have a Gaussian smearing of 0.1 eV. The PAW data and the cutoff, of 528 eV, are the defaults of the DFT code."]}, "run_times": {"this_property": ["r²SCAN single point (8 atoms, 486 k-points, spin-polarised): 29 s on 4 vCPUs (Intel Xeon).", "NumPy and SciPy, dipolar sum over the spin density: 4 s on 4 vCPUs (Intel Xeon).", "r²SCAN single point with force-theorem magnetic anisotropy, continued from the converged state (8 atoms, 486 k-points, 3,888-point k-mesh for the non-self-consistent bands, spin-polarised): 4.6 min on 4 vCPUs (Intel Xeon).", "Together these used 21 vCPU-minutes."]}}